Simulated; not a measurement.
{"formula": "Sm(HSeO3)(SeO3)·2H2O", "space_group": "P2_12_12_1", "property": "Bader charges", "method": {"name": "r²SCAN+rVV10, with Bader's analysis of the density", "program": "our DFT code", "known_error": "In our tests on ten compounds of lanthanides with 4f in the core, our DFT code's charge on the lanthanide was 0.03 to 0.08 e higher than VASP's, and no other element's differed by more."}, "notes": ["Sites are numbered by element in the order of the structure's list, and are given only where an element's atoms differ by 0.05 e or more.", "A Bader charge is not an oxidation state: in a salt it's usually smaller, and in an alloy it also counts how the atoms share the space.", "Our own script averages the atoms' charges, and gives any maximum of the density on a bond between two like atoms of a non-metal or metalloid to those atoms.", "The remaining notes are on the crystal's structure and ground state.", "Sm is calculated as trivalent, with its 4f electrons held in the core, so their moment and levels are left out. Its PAW file is pslibrary's, regenerated with an added f projector that was set by agreement with VASP.", "Sm's empty 4f level may really lie below the conduction band, and narrow the gap.", "The gap in r²SCAN+rVV10 is usually too narrow, unless a real 4f level lies inside it."], "caution": "The crystal's structure or ground state is in some doubt; see the notes after the results.", "values": {"mean_charges_e": {"Sm": 2.31, "H": 0.63, "Se": 2.09, "O": -1.2}, "charges_of_unlike_sites_e": {"O1": -1.19, "O2": -1.17, "O3": -1.13, "O4": -1.27, "O5": -1.24, "O6": -1.19, "O7": -1.22, "O8": -1.2}, "mean_basin_volumes_Å3": {"Sm": 14.7, "H": 1.9, "Se": 16.7, "O": 16.0}}, "structure": {"cell": {"a": 6.717, "b": 6.994, "c": 16.062}, "sites": [["Sm", "4a", 0.124, 0.1637, 0.2184], ["H", "4a", -0.0469, 0.7154, 0.611], ["H", "4a", -0.0114, 0.9022, 0.9507], ["H", "4a", 0.0506, 0.473, 0.087], ["H", "4a", 0.1106, 0.2857, 0.0357], ["H", "4a", 0.2159, 0.0785, 0.9137], ["Se", "4a", 0.136, 0.368, 0.4237], ["Se", "4a", 0.1562, 0.3262, 0.7254], ["O", "4a", 0.0282, 0.8417, 0.7034], ["O", "4a", 0.0773, 0.9703, 0.1052], ["O", "4a", 0.0567, 0.2824, 0.5226], ["O", "4a", 0.1285, 0.355, 0.0882], ["O", "4a", 0.0972, 0.1398, 0.9358], ["O", "4a", 0.1321, 0.1568, 0.3719], ["O", "4a", 0.1918, 0.4883, 0.254], ["O", "4a", 0.1924, 0.8434, 0.2688]], "relaxed_in": "r²SCAN+rVV10", "starting_structure": "a measured one from the Crystallography Open Database"}, "ground_state": {"method": "r²SCAN+rVV10", "program": "our DFT code", "energy_above_hull_meV_per_atom": 6, "magnetic_order_without_4f_moments": "none"}, "notes_on_the_results": {"notes": ["The remaining notes are on the crystal's structure and ground state.", "The crystal's relaxation moved far from the starting structure.", "Started from a learned potential's guess instead, DFT relaxes the crystal into another form, with space group P2_12_12_1 and 11.63 Å³ per atom, which is 16 meV per atom lower, and which the energy above the hull doesn't count."]}, "run_times": {"this_property": ["Our DFT code, r²SCAN+rVV10 single point with Bader charges (64 atoms, 60 k-points): 2.0 min on 16 vCPUs (Intel Xeon)."]}}